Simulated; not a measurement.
{"formula": "Na2HP3O9", "space_group": "P-1", "property": "relaxed structure and formation energy", "method": {"name": "r²SCAN", "program": "dft", "known_error": "On oxides and halides in our tests, it missed measured formation enthalpies by 0.07 eV per atom and volumes by 1% on average. Its competing phases and elements may have used one too. Put on one zero, their energies agreed within 0.13 meV per atom in nine of ten, but about one magnetic run in fifty ended in another state."}, "notes": ["The hull is built from a list of measured and predicted phases of these elements, in the same method. Most of those were relaxed by a learned potential and then loosely by DFT, which in a few left the potential's cell as it was.", "A label such as Na1 counts that element's sites, in the structure's order.", "The formation energy is relative to bcc Na, H₂ molecules, black P (measured enthalpies usually start from red P or else from white P, which lies higher) and O₂ molecules.", "The gap in r²SCAN is typically 20 to 30% too narrow, by our tests."], "values": {"formation_energy_eV_per_atom": -2.243, "energy_above_hull_meV_per_atom": 0, "cohesive_energy_eV_per_atom": 4.92, "band_gap_eV": 6.14, "gap_is_direct": false, "least_direct_gap_eV": 6.19, "density_g_per_cm3": 2.53, "volume_Å3_per_atom": 12.4, "magnetic_order": "none", "dimensions_of_bonding": 3, "is_polar": false, "nearest_neighbours_Å": {"H–O": 1.07, "P–O": 1.48, "Na–O": 2.31}, "neighbours": {"Na1": "6 O at 2.34 to 2.45 Å [NaO₆ octahedron, angles 84 to 103°]", "Na2": "6 O at 2.31 to 2.52 Å [NaO₆ octahedron, angles 83 to 104°; 1 more O at 3.10 Å]", "H": "2 O at 1.07 and 1.36 Å (173° apart)", "P1, P2 and P3": "4 O at 1.48 to 1.64 Å", "O1": "1 H at 1.07 Å, 1 P at 1.53 Å and 1 Na at 2.44 Å", "O2 and O7": "1 P at 1.48 to 1.49 Å and 3 Na at 2.40 to 2.52 Å", "O3, O8 and O9": "2 P at 1.58 to 1.64 Å (123 to 128° apart)", "O4": "1 H at 1.36 Å, 1 P at 1.49 Å and 1 Na at 2.46 Å", "O5 and O6": "1 P at 1.48 Å and 2 Na at 2.31 to 2.35 Å"}, "shortest_distances_of_other_pairs_Å": {"Na–Na": 3.51}, "lowest_mixture_of_other_formulas": [{"formula": "NaPO3", "space_group": "P-1", "share_of_atoms": 0.667, "formation_energy_eV_per_atom": -2.407, "structure_is_from": "the Materials Project"}, {"formula": "HPO3", "space_group": "Pbcm", "share_of_atoms": 0.333, "formation_energy_eV_per_atom": -1.88, "structure_is_from": "our own calculations"}], "energy_above_that_mixture_meV_per_atom": -12}, "measured": ["Measured at an unlisted temperature: a = 7.129 Å, b = 7.788 Å, c = 7.809 Å, α = 81.94°, β = 63.31° and γ = 76.59° (Acta Crystallographica C 39, 809, 1983; COD 1007098). The relaxed volume is 1.2% smaller. In the measured cell, the relaxed fractional coordinates put every atom but H within 0.06 Å of its measured place, and every H within 0.25 Å. A measured place of H is often rough, above all where it was found with X-rays, which hardly see H and put it too near the atom that it is bonded to.", "Measured: volume 12.55 Å³/atom (diffraction)."], "structure": {"cell": {"a": 7.104, "b": 7.755, "c": 7.803, "alpha": 82.01, "beta": 62.78, "gamma": 76.95}, "sites": [["Na", "2i", 0.0148, 0.1444, 0.1458], ["Na", "2i", 0.4918, 0.8391, 0.8497], ["H", "2i", 0.0448, 0.2241, 0.4891], ["P", "2i", 0.2847, 0.2055, 0.6553], ["P", "2i", 0.3087, 0.7939, 0.345], ["P", "2i", 0.3196, 0.4542, 0.8728], ["O", "2i", 0.0986, 0.7774, 0.5244], ["O", "2i", 0.1993, 0.0708, 0.8123], ["O", "2i", 0.227, 0.3981, 0.7363], ["O", "2i", 0.2385, 0.2218, 0.4847], ["O", "2i", 0.2637, 0.3356, 0.0481], ["O", "2i", 0.2693, 0.6491, 0.8796], ["O", "2i", 0.2985, 0.9263, 0.1918], ["O", "2i", 0.4209, 0.6011, 0.2668], ["O", "2i", 0.4544, 0.8344, 0.4352]], "relaxed_in": "r²SCAN", "before_relaxation": {"source": "a measured one from the Crystallography Open Database", "space_group": "P-1", "cell": {"a": 7.129, "b": 7.788, "c": 7.809, "alpha": 81.94, "beta": 63.31, "gamma": 76.59}, "sites": [["Na", "2i", 0.0146, 0.1456, 0.152], ["Na", "2i", 0.4834, 0.8386, 0.8524], ["H", "2i", 0.02, 0.216, 0.479], ["P", "2i", 0.2832, 0.2086, 0.6567], ["P", "2i", 0.31, 0.7939, 0.3448], ["P", "2i", 0.3196, 0.4552, 0.8729], ["O", "2i", 0.1027, 0.7776, 0.5182], ["O", "2i", 0.1945, 0.075, 0.8088], ["O", "2i", 0.2246, 0.3996, 0.7385], ["O", "2i", 0.237, 0.2289, 0.4838], ["O", "2i", 0.2633, 0.3388, 0.0484], ["O", "2i", 0.2696, 0.6499, 0.8778], ["O", "2i", 0.3049, 0.9269, 0.191], ["O", "2i", 0.4244, 0.6025, 0.2643], ["O", "2i", 0.4601, 0.8336, 0.4328]]}}, "notes_on_the_results": {"notes": ["DFT reaches this structure both by itself and after a learned potential has taken the relaxation's first steps. No distortion of lower symmetry was looked for, except any that an order of spins or orbitals brings, so the crystal may be unstable against one.", "Through its 6 O, each Na shares edges with 4 Na, and corners with 6 P. Through its 4 O, each P shares corners with 4 Na and 2 P (P–O–P 123 to 128°).", "Another structure of this formula, one from the Materials Project in space group P-1 too, lies 2 meV per atom below the crystal, which counts as a tie, and its volume is about 4% smaller.", "No moments survive from a start with parallel spins.", "The band gap is indirect, from the zone-boundary point k = (0.5, 0.5, 0) to Γ. The least direct gap lies at Γ. Here k is in the reciprocal axes of the conventional cell."]}, "run_times": {"relaxation_and_ground_state": ["The learned potential PET-MAD, first guess at the structure, which DFT may not use (30 atoms): 20 s on 4 vCPUs (AMD EPYC).", "r²SCAN single point, 3 runs (30 atoms): from 12 s (36 k-points, spin-polarised) to 17 s (120 k-points) on 16 vCPUs (AMD EPYC), summing to 42 s.", "r²SCAN relaxation, 2 runs (30 atoms): 16 s (36 k-points, 8 steps) and 19 s (3×3×3 k-mesh, 9 steps) on 16 vCPUs (AMD EPYC).", "r²SCAN single point with band energies, 2 runs (30 atoms, 36 k-points): 11 s (bands at 29 k-points) and 17 s (bands at 117 k-points) on 16 vCPUs (AMD EPYC).", "Together these used 29 vCPU-minutes."]}}